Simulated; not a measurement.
{"formula": "RbSn2Br5", "space_group": "I4/mcm", "property": "relaxed structure and ground state", "method": {"name": "vdW-DF-cx", "program": "VASP 6.6.1", "in_general": "The crystal is relaxed with density functional theory in VASP, a plane-wave PAW code, using vdW-DF-cx, a nonlocal van der Waals functional, with spin. DFT starts from a learned potential's guess (PET-MAD or PET-OMat) where that lies near the starting structure, and from the starting structure too where the guess goes far. A few collinear magnetic orders are tried wherever a moment survives, and the relaxation keeps the starting symmetry unless such an order lowers it. All this is at 0 K, for perfectly ordered crystals, without zero-point energy, spin–orbit coupling or a Hubbard U. VASP gives the energies, forces and stresses, and our own optimiser moves the atoms and the cell, with the stress corrected for the finite cutoff."}, "values": {"volume_Å3_per_atom": 31.21, "density_g_per_cm3": 4.8, "formation_energy_eV_per_atom": -1.073, "band_gap_eV": 2.28, "least_direct_gap_eV": 2.47, "magnetic_order": "none"}, "structure": {"cell": {"a": 8.271, "c": 14.6}, "sites": [["Rb", "4a", 0, 0, 0.25], ["Sn", "8h", 0.1696, 0.6696, 0], ["Br", "4c", 0, 0, 0], ["Br", "16l", 0.1578, 0.6578, 0.3654]], "relaxed_in": "vdW-DF-cx", "starting_structure": "a calculated one from the Materials Project", "before_relaxation": {"space_group": "I4/mcm", "cell": {"a": 8.472, "c": 15.096}, "sites": [["Rb", "4a", 0, 0, 0.25], ["Sn", "8h", 0.1815, 0.6815, 0], ["Br", "4c", 0, 0, 0], ["Br", "16l", 0.1631, 0.6631, 0.3672]]}}, "notes_on_the_results": {"notes": ["Relaxed RbSn₂Br₅: space group I4/mcm, 16 atoms in the primitive cell, 31.21 Å³ per atom, 4.80 g/cm³", "Neighbours: Rb has 10 Br (8 at 3.54 and 2 at 3.65 Å). Sn has 8 Br (2 at 2.82, 2 at 3.07 and 4 at 3.35 Å). Br1 has 4 Sn at 3.07 Å and 2 Rb at 3.65 Å. Br2 has 3 Sn (1 at 2.82 and 2 at 3.35 Å) and 2 Rb at 3.54 Å. The shortest Sn–Sn distance is 3.97 Å.", "Formation energy: −1.073 eV per atom, from bcc Rb (space group Im-3m), white Sn (space group I4_1/amd; vdW-DF-cx puts this form 56 meV per atom lower than grey Sn) and solid Br₂ (space group Cmce).", "Magnetism: no moments survive from a start with parallel spins.", "Band gap (vdW-DF-cx): 2.28 eV, indirect, from a point near k = (0.31, 0.25, 1) to the zone-boundary point k = (0, 0, 1). The least direct gap is 2.47 eV, at the zone-boundary point k = (0, 0, 1). Here k is in the reciprocal axes of the conventional cell."]}, "run_times": {"this_calculation": ["VASP, vdW-DF-cx single point, 2 runs (16 atoms): 62 s (16 k-points, spin-polarised, light settings) and 96 s (75 k-points) on 32 vCPUs (AMD EPYC).", "The learned potential PET-OMat, finite-difference Hessian to precondition DFT's relaxation (16 atoms): 9 s on 4 vCPUs (Intel Xeon).", "VASP, vdW-DF-cx relaxation (16 atoms, 16 k-points, 5 steps): 3.2 min on 32 vCPUs (AMD EPYC).", "VASP, vdW-DF-cx single point with band energies (16 atoms, 16 k-points, bands at 79 k-points): 6.8 min on 32 vCPUs (AMD EPYC).", "Together these used 6.8 vCPU-hours."]}}